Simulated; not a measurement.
{"formula": "LuMn2Ge2", "space_group": "I4/mmm", "property": "phonon-limited electrical resistivity", "method": {"name": "Harmonic phonons and their coupling to each spin's electrons by linear response in PBEsol, without spin–orbit coupling, and then the Boltzmann equation with the spins held in the ground state's order, whose result our own script scales to the converged plasma energies", "program": "dft", "known_error": "It leaves out magnons and disorder of the spins, and in our tests it gave 0.24 to 0.79 times the measured resistivities of seven magnets that are ordered at 300 K, and Fe's current a polarisation of 21%, against 77% measured in a film (arXiv:2412.20531)."}, "notes": ["The mesh of phonons stands for a supercell 11 Å wide.", "Magnons and disorder of the spins are left out. They add to the resistivity and mix the two spins' currents, the more so the nearer the ordering temperature is, which isn't calculated here.", "A magnet's phonons are interpolated plainly, with no correction from the mesh for the Fermi surface, which can put λ a fifth or more off.", "These numbers are for spins that are held in order, which can itself make directions differ. If the real crystal orders only below 300 K, or not at all, then at 300 K its current isn't polarised, and any disordered moments may scatter more than the phonons do.", "It's in PBEsol since we don't run r²SCAN's linear response on magnets.", "The remaining notes are on the crystal's structure and ground state.", "r²SCAN can give a metal moments that are too large, or that the real one lacks, and can choose the wrong order.", "r²SCAN's large moments on Mn made several metals' volumes over 5% too large in our tests."], "caution": "Some of these results are doubtful; see the notes after them.", "structure": {"cell": {"a": 3.974, "c": 10.921}, "sites": [["Lu", "2a", 0, 0, 0], ["Mn", "4d", 0, 0.5, 0.25], ["Ge", "4e", 0, 0, 0.3875]], "relaxed_in": "r²SCAN", "starting_structure": "a calculated one from the Materials Project"}, "values": {"resistivity_300K_microohm_cm": 90, "principal_resistivity_300K_microohm_cm": [87, 90, 93], "current_weighted_mean_free_path_300K_nm": 2.8, "size_of_the_currents_spin_polarisation_percent": 0, "carriers_by_spin": {"each": {"plasma_energy_eV": 1.6, "states_at_fermi_level_per_eV_per_atom": 0.34, "electron_phonon_coupling_lambda": 0.4, "transport_electron_phonon_coupling": 0.42}}}, "measured": ["The measured Néel temperature is 508 K (quoted by Nomoto et al., arXiv:2404.02437, 2024).", "Another published value of the Néel temperature is 453 K (quoted by Malaman et al., Journal of Magnetism and Magnetic Materials, 1990)."], "ground_state": {"method": "r²SCAN", "program": "dft", "energy_above_hull_meV_per_atom": 0, "magnetic_order": "antiferromagnetic"}, "notes_on_the_results": {"notes": ["The values aren't for the structure given, but for the one to which it relaxes again in PBEsol, where its volume is 8.6% smaller. The moments within its atoms' spheres are 38% below the ground state's.", "The resistivity that is given without an axis is the inverse of the conductivity's mean over directions, any mean free path is a mean too, and each plasma energy a root mean square. The mean free path is so short that a real crystal's resistivity would begin to saturate.", "The two spins conduct alike along every direction, so the current isn't polarised.", "Any mean free path isn't scaled to the converged plasma energies, and its convergence wasn't checked. With an eighth of the points on the mesh for the Fermi surface, the resistivity differs by up to 4%. For any spin that carries much of the current, the full mesh's density of states is within 3% of the converged one. The phonons' own mesh wasn't refined. The phonons were calculated directly at none of the wavevectors that would double the magnetic cell, so an instability there could be missed.", "In PBEsol the crystal relaxed again to a volume 9% smaller than the ground state's. So a difference from a value for the structure given may be partly the structure's.", "The remaining notes are on the crystal's structure and ground state.", "In its magnetic order, a distortion strains the crystal by up to 0.9% and shifts atoms by up to 0.02 Å, which is averaged out in the structure that is given."]}, "run_times": {"this_property": ["PBEsol single point (10 atoms, 60 k-points, spin-polarised): 10 s on 4 vCPUs (AMD EPYC).", "PBEsol single point (10 atoms, 600 k-points, spin-polarised): 21 s on 16 vCPUs (AMD EPYC).", "PBEsol relaxation (10 atoms, 240 k-points, spin-polarised, 7 steps): 19 s on 16 vCPUs (AMD EPYC).", "PBEsol DFPT electron–phonon coupling with its ground state and Boltzmann resistivity (10 atoms, 243 k-points, 9-point q-mesh, 4,608-point fine k- and q-mesh, spin-polarised): 3.1 h on 60 vCPUs (Intel Xeon).", "Together these used 187 vCPU-hours."]}}